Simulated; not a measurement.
{"formula": "BaClF", "space_group": "P4/nmm", "property": "effective masses", "method": {"name": "r²SCAN without spin–orbit coupling or phonons, as the bare bands' conductivity masses, averaged over each edge's carriers at 300 K", "program": "The DFT code and BoltzTraP2 26.3.1", "known_error": "We have no test on bands as narrow as its holes', whose masses depend strongly on the functional, and whose real carriers often hop as small polarons, while in our tests the electrons' masses of 12 semiconductors were 8% off HSE06's."}, "notes": ["A carrier's mass is the harmonic mean over directions.", "The distance to the next band is the least at one k-point, among the states within 0.1 eV of the edge.", "The remaining notes are on the crystal's structure and ground state.", "The gap of a halide in r²SCAN is typically 25 to 35% too narrow, by our tests."], "structure": {"origin_choice": 2, "cell": {"a": 4.405, "c": 7.24}, "sites": [["Ba", "2c", 0.25, 0.25, 0.2039], ["Cl", "2c", 0.25, 0.25, 0.6495], ["F", "2a", 0.75, 0.25, 0]], "relaxed_in": "r²SCAN", "starting_structure": "a measured one from the Crystallography Open Database"}, "values": {"electron_mass_mₑ": 0.56, "electron_masses_by_direction_mₑ": {"in the ab plane": 0.47, "along c": 0.93}, "electron_density_of_states_mass_mₑ": 0.58, "effective_density_of_conduction_states_at_300_K_per_cm3": 1.1e+19, "conduction_bottom_at": "Γ", "distance_to_the_next_conduction_band_eV": 0.98, "hole_mass_mₑ": 3.1, "hole_masses_by_direction_mₑ": {"in the ab plane": 3.6, "along c": 2.4}, "hole_density_of_states_mass_mₑ": 3.3, "effective_density_of_valence_states_at_300_K_per_cm3": 1.5e+20, "valence_top_at": "Γ", "distance_to_the_next_valence_band_eV": 0.0}, "ground_state": {"method": "r²SCAN", "program": "dft", "energy_above_hull_meV_per_atom": 0, "magnetic_order": "none"}, "run_times": {"this_property": ["r²SCAN single point with band energies, 4 runs (6 atoms, 64 k-points): from 4 s (bands at 4 k-points) to 12 s (bands at 185 k-points) on 4 vCPUs (AMD EPYC), summing to 32 s.", "r²SCAN single point with band energies, 2 runs (6 atoms, 64 k-points, bands at 320 k-points): 5 to 6 s each on 16 vCPUs (AMD EPYC).", "BoltzTraP2, band interpolation and Boltzmann transport (6 atoms, 5 bands, 393 irreducible k-points): 18 s on 4 vCPUs (AMD EPYC).", "Together these used 6.3 vCPU-minutes."]}}